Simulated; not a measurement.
{"formula": "ZnTa2O6", "space_group": "P4_2/mnm", "property": "point defect", "of": {"defect": "Cl on O's site", "site": ["O", "4f", 0.3109, 0.3109, 0]}, "method": {"name": "r²SCAN supercell at one k-point, searched from several starting structures in PBEsol, relaxed in VASP, given its energies by single points in our DFT code, corrected for its size, and set against HSE06's band edges", "program": "VASP 6.6.1 for the supercells' structures, with our DFT code for their energies, our DFT code for the band edges and the permittivity, and pydefect 0.10.1 for the correction", "known_error": "Twenty donors' levels were 0.15 eV from measured ones on average, but the seven deeper than 0.1 eV were 0.4 off and the worst 1.4; formation energies were 0.5 eV off for Schottky and Frenkel pairs, nearly all in halides, and a like calculation of neutral oxygen vacancies was 0.8 eV off. All those tests but the oxygen vacancies' had VASP's energies for the supercells, and not our DFT code's. The cells weren't relaxed again in our DFT code, which would usually change the energies only slightly."}, "notes": ["Charges from +1 to −1 were calculated, in a supercell of 72 atoms whose images lie 9.5 Å apart. There, at one mean-value k-point, away from Γ, VASP relaxed eleven defect structures with PBEsol, and then, with r²SCAN, the best at each charge that the defect held. A relaxation stops, often at its first step in the second functional, once it is predicted to gain under 4 meV more in the first or 8 meV in the second, and that gain is counted. One that runs out of steps may have up to 50 meV left. The size correction (after Kumagai and Oba) uses a static permittivity of 38 to 40 by axis. Of two sites it is on the one that is lowest at a charge of +1, by 0.29 eV in PBEsol. Its other charges were started only there, and on another site its levels may differ.", "Only the nearest neighbours are listed, so longer bonds may be left out. In such a compound of Ta, HSE06's gap may be too wide as well as too narrow, and the levels' depths err with it. The edges' error also passes into the formation energies of charged states, and of those with a shallow or localised carrier.", "The remaining notes are on the crystal's structure and ground state.", "In a wide-gap oxide of Ti, V, Nb, Ta, Mo or W, the gap in r²SCAN is typically 0 to 15% below the measured edge of absorption, by our tests."], "caution": "Some of these results are doubtful; see the notes after them.", "values": {"host_band_gap_eV": 4.47, "stable_charges": [1], "further_charges_may_be_stable": true, "transition_levels": [], "formation_energy_with_fermi_level_at_valence_band_top_eV": {"+1": -1.37}, "formation_energy_with_fermi_level_in_mid_gap_eV": 0.87, "growth_for_these_energies": {"favours_the_defect": "most", "chemical_potentials_from_elements_at_0_K_eV": {"Cl": -2.07, "O": -3.45}, "in_equilibrium_with": ["elemental Zn", "solid Ta₂O₅ (structure by analogy)", "solid ZnCl₂ from the Materials Project"]}}, "structure": {"cell": {"a": 4.739, "c": 9.188}, "sites": [["Zn", "2a", 0, 0, 0], ["Ta", "4e", 0, 0, 0.332], ["O", "4f", 0.3109, 0.3109, 0], ["O", "8j", 0.2957, 0.2957, 0.323]], "relaxed_in": "r²SCAN", "starting_structure": "a calculated one from the Materials Cloud three-dimensional crystals database, as copied in the data set Massive Atomic Diversity"}, "ground_state": {"method": "r²SCAN", "program": "our DFT code", "energy_above_hull_meV_per_atom": 7, "magnetic_order": "none"}, "notes_on_the_results": {"notes": ["Aligned by the mean electrostatic potential, HSE06's valence-band top lies 0.72 eV below r²SCAN's, and its conduction-band bottom 0.33 eV above r²SCAN's, whose gap is 3.42 eV with the supercell's settings. These values leave out spin–orbit coupling, which narrows the ground state's gap by 0.02 eV. Unless it is said below, a deep level stays put while those edges move, so its depth changes by that edge's shift.", "The formation energies and levels are from single points in our DFT code with r²SCAN, at the same k-point, on the structures that VASP relaxed: the perfect cell's and the defect's at charges of +1, 0 and −1. The elements' energies are our DFT code's too, as the chemical potentials are. The structures, the spins, the orbitals that decide which states count and the relaxation that follows a capture are VASP's. So are r²SCAN's own gap and band edges above.", "At a charge of +1, it has 1 Zn at 2.31 Å, 2 Ta at 2.49 Å and 3 O at 2.74 to 2.79 Å, where O had 2 Ta at 2.00 Å, 1 Zn at 2.08 Å and 1 O at 2.53 Å, and lies 0.5 Å off the site, and one Zn atom has moved 0.8 Å off its site. At a charge of −1, it has 1 Zn at 2.32 Å, 2 Ta at 2.35 Å and 2 O at 2.70 Å, where O had 2 Ta at 2.00 Å and 1 Zn at 2.08 Å, and lies 0.6 Å off the site, and one Zn atom has moved 0.9 Å away from the defect's site.", "The following capture's numbers are only for information, and aren't settled, since the energy of one of its two charges isn't. At a charge of −1 the defect can capture a hole from the valence-band top, which frees 3.80 eV. The atoms then move, by 3.8 amu^½ Å in mass-weighted distance, and give 1.02 eV to phonons, so the emission peaks at 2.78 eV. Of that relaxation, 0.32 eV is the correction for the cell's size, mostly for the ions' polarisation beyond it. The motion and its forces are only those within the cell. By the forces that set off that motion, the phonons' mean energy is 60 meV, and so the Huang–Rhys factor is 17. That makes the band 0.58 eV wide at half its height in the cold, and 0.64 eV at 300 K. The two states' parabolas cross 1.9 eV up, which is the classical barrier to capture without light. Any error in HSE06's gap passes into these energies. This capture is at the level (0/−1), 3.80 eV above the valence-band top and 0.67 eV below the conduction-band bottom. That isn't among the levels above, since the state at a charge of 0 misses being stable by 0.28 eV where it comes nearest. In that state, with one unpaired electron and 68% of the atoms' spin on two Ta, it has 1 Zn at 2.34 Å, 2 Ta at 2.41 Å and 2 O at 2.73 Å, where O had 2 Ta at 2.00 Å and 1 Zn at 2.08 Å, and lies 0.5 Å off the site, and one Zn atom has moved 0.9 Å away from the defect's site.", "At a charge of −1, but for the move of the conduction-band bottom to HSE06's, electrons are bound hardly more deeply than in the perfect crystal, if at all, and may lie on the host. So that charge isn't counted. Whether a charge more negative than +1 is stable isn't known, since that turns on an energy that this method can't give.", "These numbers aren't settled, and are only for information. With the Fermi level at the valence-band top, the formation energy came out at 3.00 eV at a charge of 0 and 6.81 eV at −1. Counted from the valence-band top, the runs put the level (+1/−1) at 4.09 eV.", "Cl₂ and O₂ are taken as no richer than at 1000 K and 1 bar, and all else is at 0 K. With the Fermi level less than 1.37 eV above the valence-band top its energy is below zero, so it would form until it had pushed the Fermi level back.", "The remaining notes are on the crystal's structure and ground state.", "The crystal lies 7 meV per atom above another structure of this formula, a measured one (COD 2002311) in space group Pbcn."]}, "run_times": {"this_property": ["Our DFT code, r²SCAN single point, 5 runs: from 10 s (18 atoms, 75 k-points) to 98 s (72 atoms, 1 k-point, spin-polarised) on 4 vCPUs, summing to 4.4 min.", "Our DFT code, HSE06 single point with band energies (18 atoms, 32 k-points, bands at 1 k-point): 25 s on 16 vCPUs (AMD EPYC).", "Our DFT code, r²SCAN single point with band energies (18 atoms, 108 k-points, bands at 4 k-points): 9 s on 4 vCPUs (AMD EPYC).", "Our DFT code, r²SCAN DFPT Γ-point phonons, permittivity and Born charges with their ground state (18 atoms, 75 k-points, further k-points of its own for the field's response): 22 s on 16 vCPUs (AMD EPYC).", "pydefect, finite-size charge corrections, 12 runs: 2 to 4 s each on 4 vCPUs (AMD EPYC), summing to 33 s.", "Its runs, timed or not, include those on the perfect crystal, and any on an element, but not those behind its hull of competing phases."]}}